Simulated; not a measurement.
{"formula": "CuAlGeSe4", "space_group": "I-4", "property": "Seebeck coefficient against doping and temperature", "of": {"carriers": "electrons"}, "method": {"name": "Boltzmann equation at a constant relaxation time, on r²SCAN's bands with spin–orbit coupling", "program": "The DFT code and BoltzTraP2 26.3.1", "known_error": "In our only tests with gaps over 1 eV in r²SCAN, on three oxides and TiCoSb, whose gaps reach 2.2 eV, it fell short of all 14 measured coefficients, typically by a third."}, "notes": ["BoltzTraP2 interpolated the bands from 347 k-points that symmetry leaves distinct, and misses further points near the edges by about 1 meV.", "Each mass is that of one parabolic band with as many electrons and the same conductivity or Seebeck coefficient.", "The values without an axis are for grains of all orientations side by side.", "While one sign of carrier conducts, the coefficient depends on how the relaxation time changes with energy, and not on its length. The second set of values has scattering in proportion to the density of states, which in doped crystals missed measurements by more, nearly always falling short, and sometimes had the wrong sign.", "The highest power factor is sought among the dopings of 10¹⁷ to 10²¹ per cm³ that give the coefficient the carriers' own sign, and leave the Fermi level within 0.5 eV of the gap.", "Doping only moves the Fermi level in the static crystal's bands, which is crude at 10²¹ per cm³. Phonon drag and polarons are left out, and whether the crystal can be so doped or so heated isn't calculated.", "The remaining notes are on the crystal's structure and ground state.", "r²SCAN puts Cu's and Ag's filled d levels too high, so such a compound's gap is typically 0.6 to 1.1 eV too narrow, and can close."], "caution": "Some of these results are doubtful; see the notes after them.", "values": {"net_doping_per_cm3": [1e+18, 1e+19, 1e+20, 1e+21], "seebeck_coefficient_microvolt_per_K": {"300 K": [-475, -284, -126, -41], "600 K": [-591, -394, -210, -81], "900 K": [-654, -462, -271, -113]}, "seebeck_coefficient_with_scattering_by_density_of_states_microvolt_per_K": {"300 K": [-383, -195, -65, 15], "600 K": [-500, -304, -128, 0], "900 K": [-567, -371, -182, -28]}, "seebeck_coefficient_by_axis_microvolt_per_K": {"a": {"300 K": [-475, -284, -127, -45], "600 K": [-594, -398, -214, -89], "900 K": [-661, -469, -278, -122]}, "c": {"300 K": [-474, -283, -124, -32], "600 K": [-584, -388, -202, -62], "900 K": [-641, -448, -255, -90]}}, "conductivity_over_relaxation_time_1e18_per_ohm_m_s": {"300 K": [0.069, 0.68, 6.0, 37], "600 K": [0.055, 0.55, 5.1, 33], "900 K": [0.043, 0.42, 4.0, 28]}, "conductivity_over_relaxation_time_by_axis_1e18_per_ohm_m_s": {"a": {"300 K": [0.067, 0.66, 5.9, 38], "600 K": [0.054, 0.54, 5.0, 34], "900 K": [0.043, 0.43, 4.1, 30]}, "c": {"300 K": [0.073, 0.72, 6.4, 35], "600 K": [0.057, 0.57, 5.2, 30], "900 K": [0.042, 0.42, 3.9, 25]}}, "undoped_seebeck_coefficient_microvolt_per_K": {"600 K": -535, "900 K": -360}, "undoped_seebeck_coefficient_with_scattering_by_density_of_states_microvolt_per_K": {"600 K": -924, "900 K": -652}, "undoped_seebeck_coefficient_by_axis_microvolt_per_K": {"a": {"600 K": -469, "900 K": -330}, "c": {"600 K": -672, "900 K": -428}}, "undoped_conductivity_over_relaxation_time_1e18_per_ohm_m_s": {"600 K": 3.6e-05, "900 K": 0.0049}, "undoped_conductivity_over_relaxation_time_by_axis_1e18_per_ohm_m_s": {"a": {"600 K": 3.6e-05, "900 K": 0.0051}, "c": {"600 K": 3.5e-05, "900 K": 0.0046}}, "undoped_carriers_of_each_sign_per_cm3": {"600 K": 470000000000000.0, "900 K": 8.4e+16}, "fermi_level_above_the_conduction_band_bottom_eV": {"300 K": [-0.07, -0.01, 0.08, 0.27], "600 K": [-0.22, -0.1, 0.04, 0.24], "900 K": [-0.4, -0.22, -0.03, 0.21]}, "conductivity_mass_in_electron_masses": {"300 K": [0.41, 0.41, 0.47, 0.76], "600 K": [0.51, 0.52, 0.55, 0.85], "900 K": [0.66, 0.66, 0.7, 0.99]}, "seebeck_mass_in_electron_masses": {"300 K": [0.86, 0.89, 1.0, 1.4], "600 K": [1.1, 1.1, 1.1, 1.4], "900 K": [1.2, 1.2, 1.2, 1.4]}, "highest_power_factor_over_relaxation_time_1e10_W_per_m_K2_s": {"300 K": 9.6, "600 K": 26, "900 K": 40}, "doping_at_that_power_factor_per_cm3": {"300 K": 1e+20, "600 K": 3e+20, "900 K": 5e+20}, "seebeck_coefficient_at_that_power_factor_microvolt_per_K": {"300 K": -122, "600 K": -141, "900 K": -159}, "gap_of_these_bands_eV": 1.28}, "structure": {"cell": {"a": 5.526, "c": 10.735}, "sites": [["Cu", "2a", 0, 0, 0], ["Al", "2c", 0, 0.5, 0.25], ["Ge", "2b", 0, 0, 0.5], ["Se", "8g", 0.2359, 0.2582, 0.6312]], "relaxed_in": "r²SCAN", "starting_structure": "a calculated one from the Materials Project"}, "ground_state": {"method": "r²SCAN", "program": "dft", "energy_above_hull_meV_per_atom": 0, "magnetic_order": "none"}, "notes_on_the_results": {"notes": ["The bands have a gap of 1.28 eV, against a gap of 1.34 eV without spin–orbit coupling.", "Within 0.3 eV of their bottom, the conduction bands have minima at the zone-boundary point k = (0.5, 0.5, 0) (2 valleys), at the zone-boundary point k = (0, 0, 1) (one valley, 0.04 eV higher) and at Γ (one valley, 0.04 eV higher). Here k is in the reciprocal axes of the conventional cell. Valleys with a barrier of under 15 meV between them count as one.", "The undoped values hang on the gap, and the coefficient above all on the assumption that electrons and holes have the same relaxation time. At 600 and 900 K they hold only for a perfect crystal, since a real one's defects can outnumber so few carriers. At 600 K the coefficient can be tens of μV/K off, since the sums count no state over 18 kT from the Fermi level. At 300 K the gap is too wide for the sums to give them."]}, "run_times": {"this_property": ["r²SCAN+SOC single point with band energies, 3 runs (7 atoms, 4×4×4 k-mesh): from 13 s (bands at 39 k-points) to 42 s (bands at 184 k-points) on 16 vCPUs (AMD EPYC), summing to 87 s.", "BoltzTraP2, band interpolation and Boltzmann transport (7 atoms, 16 bands, 347 irreducible k-points): 6 s on 4 vCPUs (Intel Xeon).", "BoltzTraP2, band interpolation and search for valleys (7 atoms, 16 bands, 347 irreducible k-points): 3 s on 4 vCPUs (Intel Xeon).", "Together these used 24 vCPU-minutes."]}}